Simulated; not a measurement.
{"material": "amorphous Hf₅₂Ba₃₂Al₁₆ oxide", "nominal_atomic_percent": {"Al": 6.15, "Ba": 12.31, "Hf": 20.0, "O": 61.54}, "how_its_cells_were_made": "The learned potential PET-MAD-S 1.6 cooled 6 melts of about 99 atoms (starting temperature 4500 K) at 98 to 99 K/ps, with its pressure corrected to DFT's, to 45% of their starting temperature, and then to 300 K in a few ps. VASP, in r²SCAN+rVV10 without spin, then relaxed each glass's atoms and volume at 0 K. Springs kept the hot anions from pairing. So fast a quench leaves more disorder than a real glass has, and the composition may really crystallise or unmix.", "cell": "Number 4 of 6. One cell's values scatter about the glass's.", "atoms_in_the_cell": {"Al": 6, "Ba": 12, "Hf": 20, "O": 61}, "structure": {"method": "A learned potential's quench, last relaxed in r²SCAN+rVV10 by our DFT code.", "cubic_cell_side_angstrom": 11.562, "positions_angstrom": {"Al": [[5.39, 0.9, 3.45], [5.88, 7.4, 3.39], [1.96, 10.13, 0.85], [5.62, 3.07, 11.0], [8.72, 7.3, 4.57], [3.67, 3.44, 1.88]], "Ba": [[10.07, 7.38, 8.13], [5.5, 0.27, 7.49], [0.46, 1.01, 1.83], [11.3, 7.69, 2.31], [5.65, 3.87, 4.77], [0.7, 9.4, 5.41], [4.1, 3.74, 8.07], [4.69, 6.57, 11.49], [2.74, 1.04, 4.96], [0.43, 4.32, 10.55], [8.48, 10.46, 3.77], [5.44, 10.67, 0.5]], "Hf": [[8.93, 3.1, 7.64], [7.91, 5.08, 2.24], [2.96, 0.84, 10.03], [0.56, 4.18, 5.89], [4.45, 8.1, 6.65], [10.61, 1.65, 4.86], [9.52, 11.43, 7.55], [8.28, 7.68, 11.4], [2.5, 9.36, 9.58], [0.82, 1.07, 8.02], [1.99, 6.55, 8.19], [8.32, 4.67, 10.54], [2.79, 6.16, 4.59], [1.09, 4.42, 2.64], [8.17, 1.96, 1.82], [8.2, 1.08, 10.17], [7.16, 5.78, 7.5], [9.96, 10.32, 11.32], [7.17, 9.19, 8.99], [3.61, 9.23, 3.5]], "O": [[7.47, 3.34, 3.09], [1.99, 3.11, 1.37], [6.38, 4.32, 9.96], [0.3, 3.03, 3.81], [9.15, 6.18, 3.24], [0.79, 5.58, 4.37], [2.66, 0.1, 0.32], [9.16, 8.94, 10.07], [9.12, 8.97, 1.13], [7.29, 8.19, 4.01], [4.58, 7.33, 4.63], [8.26, 6.55, 6.11], [5.25, 6.18, 7.02], [1.45, 11.01, 9.3], [4.52, 10.98, 3.17], [7.94, 1.29, 8.12], [2.93, 1.17, 7.77], [0.45, 5.35, 7.55], [9.82, 11.48, 9.67], [6.85, 0.62, 2.52], [0.2, 5.42, 1.31], [0.95, 7.99, 9.0], [10.5, 1.79, 7.92], [8.89, 4.96, 8.47], [4.73, 3.96, 0.63], [3.14, 4.86, 2.96], [0.26, 0.2, 4.31], [7.06, 3.8, 6.98], [8.79, 3.77, 0.84], [2.66, 4.4, 5.84], [3.56, 8.01, 8.51], [3.56, 9.64, 5.53], [2.01, 10.08, 2.57], [2.49, 7.18, 6.33], [9.08, 2.91, 9.86], [0.85, 2.2, 6.25], [1.33, 2.07, 9.75], [4.57, 2.06, 10.03], [2.74, 5.35, 9.53], [11.42, 10.99, 7.19], [9.61, 6.23, 10.75], [4.04, 10.69, 9.61], [6.53, 8.56, 10.96], [2.12, 7.72, 3.59], [8.56, 9.7, 7.6], [4.95, 8.34, 2.22], [10.06, 8.43, 4.63], [10.1, 3.52, 5.96], [7.33, 5.98, 0.47], [6.98, 11.04, 9.85], [2.71, 8.85, 11.48], [5.43, 1.29, 5.15], [4.33, 2.23, 2.91], [5.83, 9.23, 7.5], [0.2, 10.15, 0.5], [9.08, 0.42, 0.52], [9.14, 0.55, 5.68], [9.69, 1.49, 3.04], [7.46, 7.12, 9.02], [6.89, 1.96, 11.56], [6.19, 5.76, 2.98]]}}, "density": {"method": "The volume that VASP's r²SCAN+rVV10 gave after the learned potential's quench.", "known_error": "It was 4% from the measured density (root mean square) in 45 oxide glasses and dense films.", "g_per_cm3": 6.83}, "thermal_conductivity": {"method": "Calculated by the harmonic theory of Allen and Feldman, in r²SCAN+rVV10 without spin, by our plane-wave PAW DFT code. That relaxed the cell's atoms again at its volume, to 0.003 eV/Å, and found its force constants by perturbation theory, at 500 eV and Γ. They were interpolated to 4×4×4 wavevectors, with the long-ranged forces of the Born charges. A mode's diffusivity sums its couplings to the others by the heat flux, and we gave that sum's delta function a Gaussian's standard deviation of 1 meV, which is four spacings of the lower half of the modes. The modes have Bose–Einstein statistics, and the structure is frozen at every temperature. Anharmonicity, the long free paths of sound waves, any electrons' heat and a film's interfaces are left out.", "known_error": "It usually reads low, and it failed its check on films. For about 55 bulk oxide glasses at room temperature, it gave a median 0.8 of the measured value, and 0.65 to 1.1 for eight in ten. About a quarter of those were measured as diffusivities, which we multiplied by our own heat capacities. For 19 oxide and nitride films the median was 0.8 too, but that range was 0.5 to 1.6, and it predicted the changes between one laboratory's films no better than assuming none. In–Zn and In–Ga–Zn oxides read 0.45 to 0.75, and no oxide of Hf or Zr could be checked. Other temperatures are nearly unchecked, and the cold values can be much lower still, as Si₃N₄'s was at 100 K.", "at_300_k_w_per_m_k": 0.578, "along_x_y_and_z_at_300_k_w_per_m_k": [0.522, 0.652, 0.561], "by_temperature_w_per_m_k": {"100 K": 0.312, "150 K": 0.412, "200 K": 0.486, "250 K": 0.54, "300 K": 0.578, "400 K": 0.626, "500 K": 0.653, "600 K": 0.669}}, "dielectric_response": {"method": "Perturbation theory in r²SCAN+rVV10 by our DFT code, on a shifted 2×2×2 mesh, with the ions' part from the harmonic modes at Γ. One soft mode can dominate that part in a cell.", "known_error": "These weren't themselves checked against measurements. In 356 oxide cells both constants were a median 2% above those of a method in VASP, whose static constant erred by about 25% against measured oxides. That one was 1.6 to 1.8 times too high for five of nine films with much La or Zr, and only 0.4 to 0.6 of the four highest measured constants, those of Nb₂O₅, SrTa₂O₆, LaLuO₃ and a bismuth borate.", "electronic_dielectric_constant": 3.56, "static_dielectric_constant": 14.8, "mean_born_charges_e": {"Al": 2.76, "Ba": 2.74, "Hf": 4.48, "O": -2.28}}, "run_times": ["r²SCAN+rVV10 relaxation, perturbation theory with a field and Allen–Feldman sums in our DFT code (99 atoms): 830 s on 16 vCPUs (AMD EPYC)."]}